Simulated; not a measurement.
{"formula": "Rb2UTe2Se", "space_group": "C2/m", "property": "effective masses", "method": {"name": "r²SCAN+rVV10 without spin–orbit coupling or phonons, as the bare bands' conductivity masses, averaged over each edge's carriers at 300 K", "program": "The DFT code and BoltzTraP2 26.3.1"}, "notes": ["A carrier's mass is the harmonic mean over directions.", "The distance to the next band is the least at one k-point, among the states within 0.1 eV of the edge.", "The moments are held in their order, which a real crystal may have lost at 300 K. Another order, even of nearly the same energy, can halve or double a heavy mass.", "Values are capped at 50 mₑ. A heavier mass is only rough, and the interpolation's noise can make it far too light.", "In reality an actinide's 5f bands are much changed by spin–orbit coupling and by correlation, which are left out, so the figures for any edge that is made of them are only a rough guide.", "The remaining notes are on the crystal's structure and ground state.", "A partly filled 5f shell has several states in r²SCAN, and a calculation can end in one that is up to 0.1 eV per atom above the lowest, with another gap and another ranking of the magnetic orders.", "The ground state's moments on uranium are the spins alone, without the orbital moments that spin–orbit coupling brings. The real moments on uranium, and their order, may be quite different, or they may vanish.", "r²SCAN+rVV10 can choose the wrong magnetic order, or give one to a crystal that really has none."], "caution": "Some of these results are doubtful; see the notes after them.", "structure": {"cell": {"a": 8.027, "b": 13.695, "c": 8.558, "beta": 107.45}, "sites": [["Rb", "2a", 0, 0, 0], ["Rb", "2d", 0, 0.5, 0.5], ["Rb", "4g", 0, 0.36, 0], ["U", "4h", 0, 0.1589, 0.5], ["Te", "8j", 0.2414, 0.1892, 0.2836], ["Se", "4i", 0.1844, 0, 0.6929]], "relaxed_in": "r²SCAN+rVV10", "starting_structure": "a calculated one, made by putting other elements into a structure from the Materials Project or the Crystallography Open Database and relaxing it with the learned potential PET-OMat"}, "values": {"electron_mass_mₑ": 9.6, "electron_masses_by_direction_mₑ": {"at 3° from a": 5.6, "along b": 9.8, "at 3° from the normal to the ab plane": 30}, "electron_density_of_states_mass_mₑ": 11, "effective_density_of_conduction_states_at_300_K_per_cm3": 9.6e+20, "distance_to_the_next_conduction_band_of_its_spin_eV": 0.0, "hole_mass_mₑ": 10, "hole_masses_by_direction_mₑ": {"along a": 3.8, "along b": 29, "normal to the ab plane": "over 50"}, "hole_density_of_states_mass_mₑ": 10, "effective_density_of_valence_states_at_300_K_per_cm3": 8.1e+20, "distance_to_the_next_valence_band_of_its_spin_eV": 0.03}, "ground_state": {"method": "r²SCAN+rVV10", "program": "dft", "energy_above_hull_meV_per_atom": 0, "magnetic_order": "antiferromagnetic"}, "notes_on_the_results": {"notes": ["Those differ slightly, which adds to the error of any difference between the runs, and can by itself fail a check.", "Holes: 3.83 mₑ along a, 29.2 along b and 270 normal to the ab plane, with a harmonic mean of 10.0. Their density-of-states mass, with all bands and valleys, is 10.1 mₑ. At the edge's own wavevector, the next band of its spin lies 0.23 eV lower. Among the states within 0.1 eV of the edge, that vertical distance falls to about 0.03 eV.", "The gap of these bands, 0.35 eV, is well under HSE06's, 1.99, so their edges may be other states than the real ones, or have other shapes.", "The magnetic cell is twice as large as the crystal's primitive cell. That folds the bands, so the next band can be the same one, brought from another wavevector.", "The remaining notes are on the crystal's structure and ground state.", "Against the structure on which the magnetic orders were first compared, the lowest one's relaxation strains the crystal by up to 1.3% and shifts atoms by up to 0.04 Å.", "r²SCAN puts the filled 5f levels of uranium too high and the empty ones too low, so the real gap may be much wider than r²SCAN's. Spin–orbit coupling, which is left out, splits the 5f bands of uranium, and may change the band gap markedly."], "on_the_method": {"known_error": "We have no test on magnets or on bands as narrow as its electrons' and holes', whose masses depend strongly on the functional, and whose real carriers often hop as small polarons."}}, "run_times": {"this_property": ["r²SCAN+rVV10 single point with band energies (24 atoms, 48 k-points, bands at 24 k-points, spin-polarised): 58 s on 16 vCPUs (Intel Xeon).", "r²SCAN+rVV10 single point with band energies, 6 runs (24 atoms, 48 k-points, spin-polarised): from 4.2 min (bands at 1 k-point) to 19 min (bands at 320 k-points) on 16 vCPUs (Intel Xeon), summing to 70 min.", "BoltzTraP2, band interpolation and Boltzmann transport (24 atoms, 10 bands, 321 irreducible k-points): 3 s on 4 vCPUs (AMD EPYC).", "Together these used 19 vCPU-hours."]}}